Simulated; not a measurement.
{"film": "amorphous InGaZnO₄ of low density (5.53 g/cm³)", "defect": "an oxygen vacancy", "method": "Plane-wave PAW DFT in VASP 6.6.1, with the potentials In_d, Ga_d_GW, Zn, O and H, at 450 eV, in a periodic amorphous cell of about 72 metal atoms, made self-consistent at the one k-point (¼, ¼, ¼). Each run begins with a rough one in PBEsol, which in a charged cell gives a BRMIX warning, as it starts from neutral atoms. Every run is a single point at a structure that r²SCAN relaxed in our DFT code, in a cell that a learned potential had quenched. A defect's structure is a minimum from a search about one site. It needn't be the lowest there, nor its charge the stable one. The cell has one defect for about 100 O, and a uniform background cancels any charge. Its O are matched to the perfect film's by the least movement, which also names any vacant site, and a distance from the defect is from the nearest of that site and its H. r²SCAN and LAK are meta-GGAs, and HSE06 is a screened hybrid. A shift is a core electron's binding energy, as XPS sees it, less its element's mean in the perfect cell. An initial-state shift has no hole, and is that of the depth of r²SCAN's 1s level, for the metals too. A shift with the hole comes from the cost in total energy of taking an electron from one atom's O 1s, In 3d, Ga 2p or Zn 2p shell and out of the cell, while the valence electrons relax, without spin, and the atoms and the other core electrons are held. That cost less the 1s level's depth is set against its mean over eight O, or two atoms of that metal, drawn at random from the perfect cell, and the difference is added to the initial-state shift. A defect's cell is aligned with the perfect one on the levels of the half of the atoms that lie furthest from the defect. The atoms described are any hydroxyl's O, the nearest metal to any H on metal and, where electrons are trapped, the nearby metal or pair of metals whose spheres gain most s electrons in r²SCAN. Beside an H, those must also match the metals that hold the electrons in our DFT code. If that leaves no O or no metal, the most changed one is added, which is that within 4 Å whose 1s level the defect moves most, up or down. In, Ga and Zn count as bonded to O within 2.65, 2.35 and 2.5 Å, and to H within 2.45, 2.2 and 2.25, and H to O within 1.3.", "film's_making": "The film is modelled by 8 cubic, periodic and stoichiometric cells of 168 atoms, with no surface and no hydrogen of their own. A learned potential cooled each from a melt, at 10 K/ps from 1,900 to 700 K, in a swollen box that it then released, which left it less dense, with wider voids. r²SCAN relaxed the cells to zero pressure, though a cube keeps a shear stress of about 1 GPa, and aged them: it put a vacancy (neutral, and +2) or a proton at each O, or a hydride beside each metal atom, relaxed, undid that and relaxed again, and kept any form that was over 0.04 eV lower with no O–O or metal–metal bond. A wider search can still find lower ones. A sputtered or ALD film isn't made so, and its structure may differ.", "known_errors": "An initial-state shift can have the wrong sign beside a defect: in our first 450 or so defects, r²SCAN's hole added 0.4 to 1.0 eV at a hydroxyl, and took 0.3 to 1.0 eV from a metal with trapped electrons, 0.2 ± 0.1 from a hydride's metal and 0.1 ± 0.2 from an O beside a vacancy. Beside a charged defect that was alone, with no free carriers, the shifts would be roughly 0.2 eV higher for each positive charge and lower for each negative one, which can be 100% of them, and that isn't added. The few drawn atoms leave the zero of the shifts with a hole unsure by about 0.04 eV, or 8% of a shift of 0.5 eV. In five defects' cells, a cutoff of 600 eV or four k-points moved r²SCAN's shifts by at most 0.01 eV, or 2% of their mean size. Between gases, such shifts were within about 5% of those of PySCF with all electrons, though each metal had only two or three gases. No larger cell was tried, and no second code has repeated a film.", "lab_check": "Against hydroxyls' measured O 1s shifts in eight crystalline hydroxides and oxyhydroxides, r²SCAN's were 14% (0.16 eV) off on average, mostly too small, which passes our bar of 25%. LAK's and HSE06's were 12% off. In amorphous InGaZnO₄, ZnGa₂O₄ and ZnAl₂O₄, seven separations of O 1s from a metal's line, less the same in that metal's own oxide, were 92% (0.23 eV) off in r²SCAN, which misses that bar, though the sources themselves scatter by 0.1 to 0.3 eV. The shifts of metal–metal bonds in GaSe and InSe had the right sign and were 33% too small, but are too few for a test. No shift at a vacancy or a hydride was checked.", "series": "XPS shifts: oxygen vacancies in amorphous InGaZnO₄ of low density (5.53 g/cm³)", "cell": {"name": "cell 6, site 164", "atoms_with_no_defect": "In24 Ga24 Zn24 O96", "side_Å": 13.27, "film's_density_g/cm³": 5.53}, "charge": "0", "metals_about_the_vacant_site_in_the_perfect_film": "InGaZn2", "atoms_within_4_Å_of_the_defect_or_described_below,_by_their_numbers_in_this_cell,_xyz_in_Å": "the vacant site: 0.00 0.00 0.00; Ga 43: 1.48 -0.67 -0.08; Zn 69: 0.03 0.85 -1.53; In 7: -1.22 1.50 1.02; Zn 53: -1.87 -1.74 0.67; O 108: -1.51 1.97 -0.97; O 166: -0.43 -2.71 -0.16; O 113: -2.04 -0.22 1.97; O 129: 0.51 2.56 1.38; O 93: 1.74 -1.71 -1.71; O 87: 3.04 0.35 0.43; O 154: 2.07 -2.09 1.00; O 143: -2.80 -1.08 -0.97; O 119: -0.87 0.04 -3.11; O 80: 1.19 2.02 -2.55; Ga 32: 0.41 -3.02 -1.74; In 17: 2.52 2.25 1.07; Ga 34: -2.06 -1.30 -2.63", "atoms": [{"line": "O 1s of atom 113", "is": "the most changed O within 4 Å", "neighbours_(and_how_many_O_each_metal_has)": "Zn at 2.01 Å (4 O), Zn at 2.10 Å (4 O), In at 2.13 Å (4 O), In at 2.28 Å (6 O)", "from_the_defect_Å": 2.85, "in_the_perfect_film": "Zn at 2.02 Å (5 O), Zn at 2.06 Å (4 O), In at 2.17 Å (5 O), In at 2.22 Å (6 O)", "moved_from_there_Å": 0.1, "initial-state_shift_in_r²SCAN_eV": 0.66, "of_which_the_change_from_the_perfect_film_eV": 0.29, "shift_with_the_hole_eV": {"r²SCAN": 0.12, "LAK": 0.13, "HSE06": 0.15}}, {"line": "Ga 2p of atom 43", "is": "a metal with a share of the trapped electrons", "neighbours": "O at 1.88, 1.93 and 1.95 Å; nearest metal Zn at 2.55 Å", "from_the_defect_Å": 1.63, "in_the_perfect_film": "O at 1.83, 1.83, 1.85 and 1.90 Å; nearest metal Ga at 3.07 Å", "moved_from_there_Å": 0.26, "s_electrons_gained_in_r²SCAN": 0.1, "initial-state_shift_in_r²SCAN_eV": 0.12, "of_which_the_change_from_the_perfect_film_eV": 0.09, "shift_with_the_hole_eV": {"r²SCAN": -0.48, "LAK": -0.45, "HSE06": -0.54}}, {"line": "Zn 2p of atom 69", "is": "a metal with a share of the trapped electrons", "neighbours": "O at 1.94, 1.99 and 1.99 Å; nearest metal Ga at 2.55 Å", "from_the_defect_Å": 1.75, "in_the_perfect_film": "O at 1.91, 1.95, 1.97 and 1.98 Å; nearest metal In at 2.96 Å", "moved_from_there_Å": 0.33, "s_electrons_gained_in_r²SCAN": 0.05, "initial-state_shift_in_r²SCAN_eV": 0.49, "of_which_the_change_from_the_perfect_film_eV": 0.7, "shift_with_the_hole_eV": {"r²SCAN": -0.15, "LAK": -0.18, "HSE06": -0.21}}], "other_atoms_within_4_Å": {"columns": "the atom (and its neighbours), its distance from the defect in Å, its initial-state shift in r²SCAN, and the change in that from the perfect film, in eV", "rows": ["In 7 (4 O, was 5 O) 2.19 0.48 0.42", "Zn 53 (4 O, was 5 O) 2.64 0.11 0.22", "O 108 (InGaZn) 2.67 -0.07 0.17", "O 166 (InGaZn) 2.74 -0.36 0.01", "O 129 (In2Zn) 2.95 0.21 0.13", "O 93 (Ga3) 2.98 0.20 -0.28", "O 87 (In2Ga) 3.09 0.06 -0.11", "O 154 (In2Ga) 3.10 -0.25 -0.22", "O 143 (InGaZn) 3.15 0.00 0.02", "O 119 (Ga2Zn) 3.23 0.00 -0.12", "O 80 (GaZn2) 3.46 -0.26 -0.14", "Ga 32 (4 O) 3.51 0.13 -0.07", "In 17 (4 O) 3.54 0.13 -0.01", "Ga 34 (4 O) 3.59 -0.07 -0.04"]}, "initial-state_shifts_in_r²SCAN_of_the_cell's_95_O": {"mean_change_from_the_perfect_film_of_the_10_within_4_Å_eV": -0.03, "greatest_eV": {"here": 0.83, "at_the_same_sites_in_the_perfect_film": 0.86}, "number_over_+0.8_eV": {"here": 1, "at_the_same_sites_in_the_perfect_film": 1}}, "mean_seconds_for_one_hole_on_16_vCPUs,_with_the_last_two_starting_from_r²SCAN's_orbitals": {"the start in PBEsol": 298, "r²SCAN": 533, "LAK": 670, "HSE06": 2773}, "run_times": ["r²SCAN ground state, with core levels and field gradients, in VASP, 2 runs (167 to 168 atoms): 677 to 847 s each on 16 vCPUs (Intel Xeon).", "single points with a core hole in r²SCAN, then LAK, then HSE06, in VASP, 3 runs (167 atoms): 3,645 to 4,806 s each on 16 vCPUs (AMD EPYC).", "LAK ground state, with core levels and field gradients, in VASP (167 atoms): 1,141 s on 16 vCPUs (AMD EPYC).", "HSE06 ground state, with core levels and field gradients, in VASP (167 atoms): 3,795 s on 16 vCPUs (AMD EPYC)."]}